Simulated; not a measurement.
{"material": "V₂C on InGaAs₂(001)", "family": "metallic compounds on III–V and II–VI semiconductors", "design": {"semiconductor": "InGaAs2", "face": "(001)", "contact": "V2C"}, "name": "V₂C on InGaAs₂(001)", "semiconductor": "InGaAs2", "semiconductor_face": "(001)", "contact": "V2C", "contact_structure": "relaxed from COD 1533881", "contact_space_group": "Pbcn", "spin": "none, so any magnetic order is left out", "terminating_element": null, "segregated_element": null, "method": "Periodic cells of alternating semiconductor and contact, each with two interfaces and its own orientation of the contact, which takes the strain. The learned potential PET-MAD chose each cell's endings and arrangement. Our DFT code then relaxed all but the semiconductor's middle in r²SCAN (PAW, 480 eV). A barrier joins r²SCAN's Fermi level to the bulk's HSE06 band edges through the electrostatic potential in that middle, with spin–orbit coupling in the valence edge. It and the interface energy are means of the cell's two interfaces. The interface energy is against the bulk semiconductor and the strained contact, whose strain energy is the learned potential's, at the chemical potentials given, which are in the middle of any range that is left free, and against the pure element for any added atoms. That with no reservoir has each cell at the potentials that favour it least, of those that the two crystals allow with the difference between the two mixed elements held as given. A relaxation has settled once its forces are under 0.12 eV/Å and the next step promises under 0.03 eV, or once they are under 0.35 eV/Å and two steps have gained under 0.03 eV.", "check_against_measurements": {"summary": "This method failed its comparison with measurements on such contacts. Against 47 published barriers of cleanly laid contacts on III–V crystals, nearly all pure metals and two on an antimony-covered face, it was 0.30 eV off (root mean square), and 0.19 eV too low on average. The difference between two contacts on one crystal was 0.22 eV off, which is worse than the 0.17 eV of predicting none, though the difference between two semiconductors under one metal did beat that. These compounds, the ordered alloys and interface energies are unchecked. So these values are this method's, and aren't known to be a real contact's.", "properties": {}}, "notes": ["arsenic's chemical potential is against its layers as r²SCAN relaxed them, which lie much further apart than in grey arsenic", "every interface is clean and at 0 K; the search lets the outer 3 to 4 Å of each crystal mix, which for a reactive metal can take up most or all of the contact, as that may be only 11 Å thick", "the search is short and can miss the lowest arrangement, and the barriers have no image lowering or band bending", "the k-mesh is shifted to leave out the zone's centre, so states at a band's very edge aren't sampled; a negative barrier means that the Fermi level lies in the band, and its size is rough", "VASP supplied the band edges' small steps from the k-mesh to the true extrema, and the spin–orbit shift", "the two mixed elements' chemical potentials differ as the energies of formation of InAs and GaAs do, or as nearly as the contact allows", "InGaAs₂ is an ordered crystal, which stands for the alloy with equal parts"], "caution": "Some of these results are doubtful; see the notes after them.", "electron_barrier_eV": -0.17, "hole_barrier_eV": 0.69, "hse06_band_gap_eV": 0.52, "interface_energy_J_per_m2": 1.18, "interface_energy_with_no_reservoir_J_per_m2": 1.85, "values_are": "means over the cells", "cells_without_a_result": 0, "barrier_standard_error_eV": 0.15, "barrier_standard_error_is": "from these cells' scatter", "chemical_potentials_against_the_elements_eV": {"In": -0.36, "Ga": -0.49, "As": -0.36, "V": -0.45, "C": -0.9}, "cells": [{"contact_face": "(001)", "contact_strains_percent": [2.4, -2.3], "area_angstrom2": 103.5, "formula": "C48As57Ga24In25V112", "electron_barrier_eV": -0.32, "hole_barrier_eV": 0.84, "interface_energy_J_per_m2": 1.52, "k_mesh": [4, 2, 1], "largest_force_eV_per_angstrom": 0.095, "relaxation_settled": true, "thickest_mixed_layer_angstrom": 0.0, "contact_atoms": 160, "contact_atoms_over_3.6_angstrom_from_the_semiconductors": 114, "structure_from_the_learned_potential": {"lattice_angstrom": [[4.154, 4.154, 0.0], [-12.462, 12.462, 0.0], [2.448, -4.926, 42.888]], "species": ["V", "V", "V", "V", "V", "V", "V", "V", "V", "V", "V", "V", "V", "V", "V", "V", "C", "C", "C", "C", "C", "C", "C", "C", "V", "V", "V", "V", "V", "V", "V", "V", "V", "V", "V", "V", "V", "V", "V", "V", "As", "As", "As", "As", "As", "As", "As", "As", "In", "In", "In", "In", "In", "In", "As", "As", "As", "As", "As", "As", "Ga", "Ga", "Ga", "Ga", "Ga", "Ga", "As", "As", "As", "As", "As", "As", "In", "In", "In", "In", "In", "In", "As", "As", "As", "As", "As", "As", "Ga", "Ga", "Ga", "Ga", "Ga", "Ga", "As", "As", "As", "As", "As", "As", "In", "In", "In", "In", "In", "In", "As", "As", "As", "As", "As", "As", "Ga", "Ga", "Ga", "Ga", "Ga", "Ga", "As", "As", "As", "As", "As", "As", "In", "In", "In", "In", "In", "In", "As", "As", "As", "As", "As", "As", "Ga", "Ga", "Ga", "Ga", "Ga", "Ga", "In", "As", "As", "As", "As", "As", "As", "As", "V", "V", "V", "V", "V", "V", "V", "V", "V", "V", "V", "V", "V", "V", "V", "V", "C", "C", "C", "C", "C", "C", "C", "C", "V", "V", "V", "V", "V", "V", "V", "V", "V", "V", "V", "V", "V", "V", "V", "V", "C", "C", "C", "C", "C", "C", "C", "C", "V", "V", "V", "V", "V", "V", "V", "V", "V", "V", "V", "V", "V", "V", "V", "V", "C", "C", "C", "C", "C", "C", "C", "C", "V", "V", "V", "V", "V", "V", "V", "V", "V", "V", "V", "V", "V", "V", "V", "V", "C", "C", "C", "C", "C", "C", "C", "C", "V", "V", "V", "V", "V", "V", "V", "V", "V", "V", "V", "V", "V", "V", "V", "V", "C", "C", "C", "C", "C", "C", "C", "C"], "cartesian_positions_angstrom": [[-5.189, 5.254, -16.896], [-9.396, 13.605, -16.842], [-3.155, 7.368, -16.871], [-11.433, 11.492, -16.823], [-0.061, 4.259, -16.81], [-8.295, 8.365, -16.801], [-6.264, 10.487, -16.79], [-2.088, 2.136, -16.791], [-3.614, 10.06, -16.131], [-5.614, 7.912, -16.093], [-0.496, 6.903, -16.083], [2.584, 3.847, -16.054], [-2.53, 4.795, -16.064], [-8.728, 11.02, -16.038], [0.56, 1.722, -16.042], [-6.682, 13.145, -16.02], [-8.541, 12.865, -15.244], [-5.952, 6.107, -15.27], [-12.225, 12.357, -15.219], [-2.321, 6.577, -15.215], [-5.398, 9.684, -15.157], [-2.882, 2.997, -15.143], [0.747, 3.524, -15.136], [-9.01, 9.193, -15.124], [-2.082, 8.429, -14.545], [-10.38, 12.575, -14.382], [-4.151, 6.343, -14.423], [-8.336, 14.687, -14.345], [-5.076, 11.494, -14.308], [0.877, 5.338, -14.278], [-1.093, 3.203, -14.26], [-7.176, 9.311, -14.231], [-4.354, 8.795, -13.724], [-3.856, 3.902, -13.668], [-2.69, 11.008, -13.69], [-7.735, 12.097, -13.637], [-0.518, 0.753, -13.621], [1.604, 2.65, -13.617], [-9.917, 10.04, -13.588], [-1.493, 5.891, -13.558], [-9.274, 13.517, -12.354], [-11.502, 11.702, -12.319], [-1.932, 8.3, -12.159], [-8.004, 10.277, -12.129], [1.76, 4.578, -12.049], [-2.098, 3.989, -12.018], [-5.84, 12.149, -12.012], [-5.866, 8.306, -11.943], [-2.027, 6.194, -10.435], [-2.072, 10.295, -10.361], [2.017, 2.39, -10.373], [-6.241, 14.348, -10.322], [-2.088, 2.17, -10.114], [-6.207, 10.288, -10.012], [-4.11, 6.223, -8.798], [-8.358, 14.557, -8.729], [0.057, 2.069, -8.679], [-0.073, 6.255, -8.671], [-4.042, 10.381, -8.623], [-8.389, 10.403, -8.574], [-8.301, 8.322, -7.222], [-8.364, 12.513, -7.267], [-4.152, 4.186, -7.322], [-4.105, 8.263, -7.315], [0.022, -0.027, -7.299], [0.0, 4.166, -7.292], [-6.259, 12.457, -5.934], [-10.408, 12.468, -5.911], [-2.054, 8.307, -5.937], [-6.187, 8.306, -5.941], [2.088, 4.16, -5.95], [-2.081, 4.152, -5.948], [-6.231, 10.385, -4.323], [-10.385, 10.385, -4.323], [-2.077, 6.231, -4.323], [-6.231, 6.231, -4.323], [2.077, 2.077, -4.323], [-2.077, 2.077, -4.323], [-4.154, 10.385, -2.726], [-8.308, 10.385, -2.726], [0.0, 6.231, -2.726], [-4.154, 6.231, -2.726], [-8.308, 14.54, -2.726], [0.0, 2.077, -2.726], [-8.308, 8.308, -1.363], [-8.308, 12.462, -1.363], [-4.154, 4.154, -1.363], [-4.154, 8.308, -1.363], [0.0, 0.0, -1.363], [0.0, 4.154, -1.363], [-6.231, 12.462, 0.0], [-10.385, 12.462, 0.0], [-2.077, 8.308, 0.0], [-6.231, 8.308, 0.0], [2.077, 4.154, 0.0], [-2.077, 4.154, 0.0], [-6.231, 10.385, 1.597], [-10.385, 10.385, 1.597], [-2.077, 6.231, 1.597], [-6.231, 6.231, 1.597], [2.077, 2.077, 1.597], [-2.077, 2.077, 1.597], [-4.154, 10.385, 3.195], [-8.308, 10.385, 3.195], [0.0, 6.231, 3.195], [-4.154, 6.231, 3.195], [-8.308, 14.54, 3.195], [0.0, 2.077, 3.195], [-8.308, 8.308, 4.557], [-8.308, 12.462, 4.557], [-4.154, 4.154, 4.557], [-4.154, 8.308, 4.557], [0.0, 0.0, 4.557], [0.0, 4.154, 4.557], [-6.225, 12.517, 5.981], [-10.368, 12.432, 6.015], [-2.086, 8.268, 5.928], [-6.231, 8.283, 5.924], [2.079, 4.165, 5.933], [-2.087, 4.158, 5.87], [1.979, 6.286, 7.458], [-6.246, 10.383, 7.46], [-2.093, 6.166, 7.49], [-2.084, 10.343, 7.487], [-10.342, 14.571, 7.535], [-10.306, 10.381, 7.714], [-0.069, 2.289, 9.005], [-4.187, 10.262, 9.061], [-4.166, 6.074, 9.1], [-0.056, 6.269, 9.112], [-8.316, 14.649, 9.226], [-8.124, 10.233, 9.274], [0.022, 0.25, 10.219], [-4.253, 8.17, 10.304], [0.208, 4.213, 10.45], [-3.955, 12.219, 10.475], [-0.387, 8.274, 10.555], [-8.773, 14.236, 11.668], [-7.484, 11.191, 11.741], [2.274, 3.986, 11.848], [-6.054, 8.036, 11.956], [-2.506, 8.295, 11.974], [-10.876, 12.687, 12.103], [-5.474, 13.285, 12.228], [-1.199, 5.028, 12.316], [0.988, 7.167, 12.321], [-3.863, 11.82, 13.539], [-6.936, 14.838, 13.553], [-0.649, 8.756, 13.601], [0.429, 3.414, 13.62], [-2.682, 6.48, 13.622], [2.435, 5.675, 13.652], [-8.932, 12.682, 13.683], [-5.638, 9.654, 13.72], [-9.443, 15.444, 14.209], [-5.303, 7.082, 14.24], [-3.251, 9.195, 14.254], [-8.459, 10.185, 14.287], [-0.102, 6.097, 14.316], [-6.41, 12.262, 14.31], [0.894, 1.006, 14.345], [-2.184, 4.018, 14.382], [-2.977, 11.016, 15.1], [-3.512, 7.391, 15.141], [3.241, 4.751, 15.162], [-9.753, 13.637, 15.16], [-6.127, 14.104, 15.18], [-6.648, 10.464, 15.183], [-0.349, 4.256, 15.203], [0.106, 7.92, 15.202], [-6.955, 8.648, 16.02], [-10.096, 11.774, 16.027], [-1.716, 7.593, 16.034], [-4.809, 10.714, 16.036], [-0.701, 2.424, 16.047], [-7.952, 13.811, 16.04], [-3.842, 5.573, 16.053], [1.431, 4.458, 16.064], [-4.288, 8.243, 16.762], [-2.157, 10.253, 16.766], [1.956, 1.997, 16.801], [-7.402, 11.328, 16.794], [-8.385, 16.474, 16.803], [-1.154, 5.115, 16.807], [-5.279, 13.358, 16.801], [0.964, 7.144, 16.813], [-5.592, 11.541, 17.675], [-8.698, 14.656, 17.676], [0.656, 5.315, 17.68], [-2.479, 8.439, 17.659], [-9.225, 11.021, 17.664], [0.138, 1.672, 17.68], [-2.985, 4.806, 17.679], [-6.104, 7.908, 17.656], [-3.76, 11.853, 18.537], [-6.875, 14.963, 18.547], [2.477, 5.623, 18.55], [-0.65, 8.747, 18.543], [-5.799, 9.732, 18.542], [-8.912, 12.844, 18.542], [0.438, 3.503, 18.551], [-2.68, 6.631, 18.542], [-6.425, 12.307, 19.306], [2.925, 2.96, 19.305], [-0.191, 6.087, 19.303], [-3.314, 9.201, 19.294], [-8.454, 10.185, 19.302], [-11.564, 13.295, 19.304], [-2.223, 3.964, 19.305], [-5.339, 7.073, 19.291], [-6.108, 14.128, 20.18], [3.24, 4.782, 20.175], [0.114, 7.911, 20.175], [-2.994, 11.018, 20.174], [-6.631, 10.494, 20.179], [-9.742, 13.607, 20.176], [-0.401, 4.271, 20.175], [-3.52, 7.393, 20.176], [-4.82, 10.705, 21.054], [-7.933, 13.813, 21.051], [1.412, 4.476, 21.042], [-1.709, 7.598, 21.052], [-6.944, 8.673, 21.054], [-10.057, 11.785, 21.054], [-0.71, 2.444, 21.044], [-3.833, 5.569, 21.049], [-5.272, 13.365, 21.815], [-8.386, 16.478, 21.803], [0.956, 7.146, 21.803], [-2.16, 10.256, 21.813], [-7.397, 11.333, 21.814], [1.955, 1.986, 21.804], [-1.169, 5.116, 21.799], [-4.283, 8.228, 21.815], [-5.587, 11.543, 22.688], [-8.697, 14.652, 22.679], [0.646, 5.32, 22.663], [-2.474, 8.434, 22.692], [-9.221, 11.021, 22.689], [0.132, 1.672, 22.67], [-2.995, 4.808, 22.677], [-6.105, 7.91, 22.691], [-3.763, 11.849, 23.566], [-6.881, 14.971, 23.561], [2.471, 5.62, 23.536], [-0.65, 8.754, 23.563], [-5.802, 9.737, 23.568], [-8.902, 12.843, 23.561], [0.438, 3.504, 23.527], [-2.676, 6.625, 23.569], [-6.428, 12.316, 24.321], [2.927, 2.954, 24.306], [-0.189, 6.092, 24.29], [-3.306, 9.192, 24.339], [-8.466, 10.192, 24.333], [-11.568, 13.298, 24.303], [-2.228, 3.965, 24.296], [-5.337, 7.078, 24.33], [-6.133, 14.14, 25.199], [3.246, 4.773, 25.167], [0.12, 7.913, 25.188], [-2.993, 11.007, 25.204], [-6.649, 10.514, 25.202], [-9.744, 13.605, 25.184], [-0.405, 4.268, 25.14], [-3.509, 7.379, 25.212]]}, "structure_relaxed_in_r2scan": {"lattice_angstrom": [[4.154, 4.154, 0.0], [-12.462, 12.462, 0.0], [2.379, -4.927, 42.778]], "species": ["V", "V", "V", "V", "V", "V", "V", "V", "V", "V", "V", "V", "V", "V", "V", "V", "C", "C", "C", "C", "C", "C", "C", "C", "V", "V", "V", "V", "V", "V", "V", "V", "V", "V", "V", "V", "V", "V", "V", "V", "As", "As", "As", "As", "As", "As", "As", "As", "In", "In", "In", "In", "In", "In", "As", "As", "As", "As", "As", "As", "Ga", "Ga", "Ga", "Ga", "Ga", "Ga", "As", "As", "As", "As", "As", "As", "In", "In", "In", "In", "In", "In", "As", "As", "As", "As", "As", "As", "Ga", "Ga", "Ga", "Ga", "Ga", "Ga", "As", "As", "As", "As", "As", "As", "In", "In", "In", "In", "In", "In", "As", "As", "As", "As", "As", "As", "Ga", "Ga", "Ga", "Ga", "Ga", "Ga", "As", "As", "As", "As", "As", "As", "In", "In", "In", "In", "In", "In", "As", "As", "As", "As", "As", "As", "Ga", "Ga", "Ga", "Ga", "Ga", "Ga", "In", "As", "As", "As", "As", "As", "As", "As", "V", "V", "V", "V", "V", "V", "V", "V", "V", "V", "V", "V", "V", "V", "V", "V", "C", "C", "C", "C", "C", "C", "C", "C", "V", "V", "V", "V", "V", "V", "V", "V", "V", "V", "V", "V", "V", "V", "V", "V", "C", "C", "C", "C", "C", "C", "C", "C", "V", "V", "V", "V", "V", "V", "V", "V", "V", "V", "V", "V", "V", "V", "V", "V", "C", "C", "C", "C", "C", "C", "C", "C", "V", "V", "V", "V", "V", "V", "V", "V", "V", "V", "V", "V", "V", "V", "V", "V", "C", "C", "C", "C", "C", "C", "C", "C", "V", "V", "V", "V", "V", "V", "V", "V", "V", "V", "V", "V", "V", "V", "V", "V", "C", "C", "C", "C", "C", "C", "C", "C"], "cartesian_positions_angstrom": [[-5.127, 5.247, -16.85], [-9.357, 13.619, -16.841], [-3.116, 7.364, -16.842], [-11.366, 11.485, -16.824], [-0.02, 4.25, -16.766], [-8.24, 8.37, -16.758], [-6.222, 10.508, -16.699], [-2.021, 2.105, -16.728], [-3.561, 10.071, -16.081], [-5.533, 7.92, -16.015], [-0.467, 6.93, -16.067], [2.631, 3.819, -16.029], [-2.454, 4.765, -16.031], [-8.692, 11.021, -16.019], [0.66, 1.692, -16.025], [-6.632, 13.2, -15.994], [-8.486, 12.872, -15.276], [-5.909, 6.105, -15.215], [-12.166, 12.331, -15.226], [-2.293, 6.54, -15.188], [-5.336, 9.674, -15.059], [-2.87, 2.981, -15.091], [0.784, 3.46, -15.092], [-8.981, 9.217, -15.07], [-2.049, 8.404, -14.55], [-10.299, 12.561, -14.452], [-4.109, 6.353, -14.401], [-8.224, 14.672, -14.394], [-4.999, 11.499, -14.28], [0.877, 5.296, -14.311], [-1.07, 3.201, -14.226], [-7.154, 9.308, -14.186], [-4.267, 8.841, -13.602], [-3.92, 3.768, -13.59], [-2.653, 10.985, -13.631], [-7.563, 11.98, -13.773], [-0.55, 0.788, -13.694], [1.622, 2.582, -13.541], [-9.915, 10.056, -13.503], [-1.42, 5.828, -13.568], [-9.126, 13.425, -12.405], [-11.475, 11.851, -12.332], [-1.907, 8.317, -12.124], [-7.973, 10.377, -12.08], [1.725, 4.694, -12.105], [-2.118, 4.058, -11.959], [-5.715, 12.086, -11.998], [-5.886, 8.345, -11.897], [-2.049, 6.236, -10.41], [-2.119, 10.328, -10.363], [1.884, 2.356, -10.545], [-6.278, 14.339, -10.386], [-2.102, 2.192, -10.091], [-6.215, 10.272, -9.947], [-4.15, 6.226, -8.761], [-8.438, 14.545, -8.808], [0.049, 2.075, -8.65], [-0.088, 6.255, -8.626], [-4.048, 10.377, -8.556], [-8.44, 10.387, -8.567], [-8.347, 8.326, -7.204], [-8.404, 12.53, -7.31], [-4.167, 4.187, -7.309], [-4.13, 8.251, -7.293], [-0.001, -0.056, -7.341], [-0.006, 4.16, -7.278], [-6.309, 12.461, -5.926], [-10.434, 12.466, -5.916], [-2.069, 8.307, -5.917], [-6.22, 8.307, -5.922], [2.085, 4.156, -5.939], [-2.091, 4.155, -5.93], [-6.231, 10.385, -4.323], [-10.385, 10.385, -4.323], [-2.077, 6.231, -4.323], [-6.231, 6.231, -4.323], [2.077, 2.077, -4.323], [-2.077, 2.077, -4.323], [-4.154, 10.385, -2.726], [-8.308, 10.385, -2.726], [0.0, 6.231, -2.726], [-4.154, 6.231, -2.726], [-8.308, 14.54, -2.726], [0.0, 2.077, -2.726], [-8.308, 8.308, -1.363], [-8.308, 12.462, -1.363], [-4.154, 4.154, -1.363], [-4.154, 8.308, -1.363], [0.0, 0.0, -1.363], [0.0, 4.154, -1.363], [-6.231, 12.462, 0.0], [-10.385, 12.462, 0.0], [-2.077, 8.308, 0.0], [-6.231, 8.308, 0.0], [2.077, 4.154, 0.0], [-2.077, 4.154, 0.0], [-6.231, 10.385, 1.597], [-10.385, 10.385, 1.597], [-2.077, 6.231, 1.597], [-6.231, 6.231, 1.597], [2.077, 2.077, 1.597], [-2.077, 2.077, 1.597], [-4.154, 10.385, 3.195], [-8.308, 10.385, 3.195], [0.0, 6.231, 3.195], [-4.154, 6.231, 3.195], [-8.308, 14.54, 3.195], [0.0, 2.077, 3.195], [-8.308, 8.308, 4.557], [-8.308, 12.462, 4.557], [-4.154, 4.154, 4.557], [-4.154, 8.308, 4.557], [0.0, 0.0, 4.557], [0.0, 4.154, 4.557], [-6.224, 12.516, 5.968], [-10.36, 12.408, 5.998], [-2.082, 8.269, 5.909], [-6.229, 8.3, 5.907], [2.08, 4.166, 5.916], [-2.084, 4.162, 5.856], [1.991, 6.287, 7.458], [-6.272, 10.386, 7.491], [-2.068, 6.171, 7.493], [-2.068, 10.354, 7.473], [-10.302, 14.559, 7.518], [-10.266, 10.361, 7.751], [-0.036, 2.325, 8.962], [-4.172, 10.288, 9.03], [-4.156, 6.09, 9.076], [-0.034, 6.297, 9.119], [-8.294, 14.676, 9.227], [-8.104, 10.216, 9.352], [0.051, 0.299, 10.212], [-4.247, 8.202, 10.269], [0.254, 4.223, 10.45], [-3.967, 12.18, 10.564], [-0.409, 8.317, 10.568], [-8.747, 14.29, 11.684], [-7.308, 11.051, 11.845], [2.303, 4.055, 11.82], [-5.986, 7.996, 11.971], [-2.504, 8.232, 11.93], [-10.854, 12.714, 12.089], [-5.488, 13.348, 12.251], [-1.134, 4.899, 12.357], [0.968, 7.297, 12.361], [-3.886, 11.776, 13.499], [-6.911, 14.928, 13.577], [-0.702, 8.831, 13.642], [0.526, 3.385, 13.695], [-2.711, 6.399, 13.568], [2.488, 5.774, 13.612], [-8.892, 12.7, 13.671], [-5.575, 9.626, 13.759], [-9.438, 15.486, 14.196], [-5.338, 7.075, 14.247], [-3.242, 9.178, 14.211], [-8.467, 10.242, 14.317], [-0.096, 6.112, 14.347], [-6.42, 12.27, 14.348], [0.929, 1.023, 14.372], [-2.18, 4.047, 14.489], [-3.008, 11.004, 15.08], [-3.513, 7.366, 15.088], [3.251, 4.792, 15.132], [-9.704, 13.675, 15.148], [-6.127, 14.116, 15.174], [-6.659, 10.469, 15.175], [-0.337, 4.287, 15.225], [0.093, 7.924, 15.21], [-6.998, 8.648, 15.982], [-10.107, 11.792, 16.017], [-1.734, 7.551, 15.995], [-4.82, 10.694, 16.024], [-0.735, 2.442, 16.048], [-7.932, 13.781, 16.058], [-3.87, 5.569, 16.049], [1.441, 4.464, 16.058], [-4.31, 8.242, 16.727], [-2.164, 10.245, 16.741], [1.948, 2.023, 16.777], [-7.422, 11.341, 16.789], [-8.378, 16.482, 16.784], [-1.172, 5.13, 16.819], [-5.274, 13.357, 16.798], [0.953, 7.137, 16.824], [-5.61, 11.532, 17.656], [-8.715, 14.658, 17.657], [0.649, 5.312, 17.678], [-2.5, 8.426, 17.619], [-9.245, 11.022, 17.649], [0.127, 1.676, 17.661], [-3.006, 4.801, 17.676], [-6.126, 7.897, 17.615], [-3.774, 11.867, 18.494], [-6.892, 14.989, 18.52], [2.468, 5.645, 18.526], [-0.672, 8.758, 18.518], [-5.797, 9.72, 18.5], [-8.899, 12.842, 18.52], [0.451, 3.504, 18.531], [-2.678, 6.626, 18.502], [-6.458, 12.309, 19.278], [2.896, 2.965, 19.283], [-0.22, 6.087, 19.296], [-3.347, 9.195, 19.255], [-8.465, 10.165, 19.276], [-11.573, 13.283, 19.283], [-2.232, 3.94, 19.296], [-5.348, 7.048, 19.252], [-6.117, 14.132, 20.143], [3.235, 4.79, 20.147], [0.108, 7.913, 20.153], [-3.0, 11.017, 20.126], [-6.641, 10.496, 20.134], [-9.748, 13.618, 20.144], [-0.407, 4.274, 20.153], [-3.528, 7.393, 20.136], [-4.829, 10.68, 20.99], [-7.94, 13.796, 21.007], [1.406, 4.459, 21.005], [-1.72, 7.571, 21.004], [-6.974, 8.67, 20.992], [-10.088, 11.79, 21.003], [-0.739, 2.448, 21.009], [-3.86, 5.568, 21.011], [-5.263, 13.362, 21.77], [-8.377, 16.474, 21.77], [0.964, 7.143, 21.784], [-2.149, 10.246, 21.764], [-7.411, 11.349, 21.767], [1.939, 2.004, 21.771], [-1.181, 5.128, 21.781], [-4.29, 8.244, 21.771], [-5.602, 11.535, 22.622], [-8.713, 14.642, 22.634], [0.632, 5.315, 22.631], [-2.483, 8.423, 22.642], [-9.24, 11.016, 22.635], [0.119, 1.666, 22.63], [-3.01, 4.8, 22.645], [-6.12, 7.902, 22.624], [-3.778, 11.871, 23.479], [-6.894, 14.982, 23.5], [2.458, 5.633, 23.482], [-0.662, 8.775, 23.52], [-5.792, 9.728, 23.487], [-8.895, 12.834, 23.504], [0.452, 3.497, 23.48], [-2.666, 6.62, 23.517], [-6.461, 12.315, 24.248], [2.893, 2.95, 24.253], [-0.215, 6.097, 24.26], [-3.337, 9.184, 24.281], [-8.48, 10.166, 24.268], [-11.574, 13.268, 24.25], [-2.24, 3.941, 24.269], [-5.342, 7.056, 24.258], [-6.142, 14.133, 25.137], [3.241, 4.765, 25.103], [0.114, 7.931, 25.159], [-3.0, 11.016, 25.102], [-6.655, 10.52, 25.105], [-9.743, 13.602, 25.127], [-0.413, 4.272, 25.089], [-3.52, 7.38, 25.158]]}}, {"contact_face": "(110)", "contact_strains_percent": [0.9, -6.4], "area_angstrom2": 103.5, "formula": "C36As54Ga24In25V84", "electron_barrier_eV": -0.03, "hole_barrier_eV": 0.54, "interface_energy_J_per_m2": 0.84, "rough_electron_barriers_at_the_semiconductors_upper_and_lower_faces_from_the_field_in_its_middle_eV": [-0.12, 0.07], "k_mesh": [4, 2, 1], "largest_force_eV_per_angstrom": 0.088, "relaxation_settled": true, "thickest_mixed_layer_angstrom": 0.0, "contact_atoms": 120, "contact_atoms_over_3.6_angstrom_from_the_semiconductors": 60, "structure_from_the_learned_potential": {"lattice_angstrom": [[8.308, 0.0, 0.0], [0.0, 12.462, 0.0], [1.748, 3.564, 37.604]], "species": ["V", "V", "V", "V", "V", "V", "C", "C", "C", "C", "C", "C", "V", "V", "C", "C", "C", "C", "C", "V", "V", "V", "C", "V", "V", "V", "V", "V", "V", "V", "V", "V", "V", "V", "V", "V", "As", "As", "As", "As", "As", "As", "In", "In", "In", "In", "In", "In", "As", "As", "As", "As", "As", "As", "Ga", "Ga", "Ga", "Ga", "Ga", "Ga", "As", "As", "As", "As", "As", "As", "In", "In", "In", "In", "In", "In", "As", "As", "As", "As", "As", "As", "Ga", "Ga", "Ga", "Ga", "Ga", "Ga", "As", "As", "As", "As", "As", "As", "In", "In", "In", "In", "In", "In", "As", "As", "As", "As", "As", "As", "Ga", "Ga", "Ga", "Ga", "Ga", "Ga", "As", "As", "As", "As", "As", "As", "In", "In", "In", "In", "In", "In", "As", "As", "As", "As", "As", "As", "Ga", "Ga", "Ga", "Ga", "Ga", "Ga", "In", "As", "As", "As", "As", "As", "As", "V", "V", "V", "V", "V", "V", "V", "V", "V", "V", "V", "V", "V", "V", "C", "V", "V", "C", "V", "C", "C", "C", "C", "V", "C", "C", "C", "C", "C", "C", "V", "V", "V", "V", "V", "V", "V", "V", "V", "V", "V", "V", "V", "V", "V", "V", "V", "V", "V", "V", "V", "V", "V", "V", "C", "C", "C", "C", "C", "C", "C", "C", "C", "C", "C", "C", "V", "V", "V", "V", "V", "V", "V", "V", "V", "V", "V", "V", "V", "V", "V", "V", "V", "V"], "cartesian_positions_angstrom": [[2.794, 2.807, -15.52], [5.57, 11.098, -15.523], [8.317, 6.941, -15.507], [6.59, 3.389, -15.517], [1.071, 11.699, -15.538], [3.802, 7.553, -15.491], [1.967, 0.989, -15.496], [7.473, 11.346, -15.491], [4.71, 9.297, -15.478], [4.688, 3.048, -15.455], [7.456, 5.148, -15.467], [1.904, 7.196, -15.442], [7.139, 0.631, -14.583], [4.343, 4.776, -14.505], [8.013, 2.407, -14.55], [2.471, 10.71, -14.557], [5.251, 0.353, -14.537], [2.455, 4.523, -14.505], [7.993, 8.668, -14.52], [1.578, 8.933, -14.519], [0.56, 4.158, -14.53], [3.357, 12.451, -14.518], [5.187, 6.569, -14.495], [6.091, 8.307, -14.492], [7.656, 10.47, -13.693], [1.294, 1.538, -13.69], [4.893, 2.132, -13.659], [4.015, 9.801, -13.664], [6.73, 5.671, -13.621], [2.092, 6.311, -13.596], [7.164, 2.745, -12.769], [1.726, 11.154, -12.761], [8.046, 7.666, -12.761], [5.484, 11.981, -12.677], [4.375, 7.066, -12.733], [2.582, 3.639, -12.654], [8.01, 0.119, -12.28], [5.068, 4.198, -12.145], [0.303, 4.891, -12.199], [2.256, 8.51, -12.131], [3.215, 0.816, -12.14], [5.973, 9.276, -12.125], [6.357, 6.466, -10.522], [2.406, 5.727, -10.479], [6.088, 1.695, -10.389], [1.948, 10.659, -10.112], [2.133, 2.542, -10.1], [6.018, 11.044, -9.992], [0.167, 6.226, -8.879], [4.329, 6.252, -8.736], [8.156, 10.392, -8.595], [-0.061, 2.043, -8.744], [4.196, 2.042, -8.57], [3.998, 10.376, -8.513], [-0.019, 0.022, -7.269], [8.331, 4.163, -7.393], [8.291, 8.242, -7.348], [4.097, 12.461, -7.185], [4.27, 4.169, -7.283], [4.129, 8.265, -7.264], [6.216, 0.006, -5.896], [6.32, 4.169, -5.924], [6.23, 8.284, -5.937], [2.025, 12.474, -5.878], [2.118, 4.167, -5.984], [2.04, 8.288, -5.933], [6.231, 10.385, -4.323], [6.231, 2.077, -4.323], [6.231, 6.231, -4.323], [2.077, 10.385, -4.323], [2.077, 2.077, -4.323], [2.077, 6.231, -4.323], [0.0, 10.385, -2.726], [8.308, 2.077, -2.726], [8.308, 6.231, -2.726], [4.154, 10.385, -2.726], [4.154, 2.077, -2.726], [4.154, 6.231, -2.726], [0.0, 0.0, -1.363], [8.308, 4.154, -1.363], [8.308, 8.308, -1.363], [4.154, 12.462, -1.363], [4.154, 4.154, -1.363], [4.154, 8.308, -1.363], [6.231, 0.0, 0.0], [6.231, 4.154, 0.0], [6.231, 8.308, 0.0], [2.077, 12.462, 0.0], [2.077, 4.154, 0.0], [2.077, 8.308, 0.0], [6.231, 10.385, 1.597], [6.231, 2.077, 1.597], [6.231, 6.231, 1.597], [2.077, 10.385, 1.597], [2.077, 2.077, 1.597], [2.077, 6.231, 1.597], [0.0, 10.385, 3.195], [8.308, 2.077, 3.195], [8.308, 6.231, 3.195], [4.154, 10.385, 3.195], [4.154, 2.077, 3.195], [4.154, 6.231, 3.195], [0.0, 0.0, 4.557], [8.308, 4.154, 4.557], [8.308, 8.308, 4.557], [4.154, 12.462, 4.557], [4.154, 4.154, 4.557], [4.154, 8.308, 4.557], [6.242, -0.015, 5.973], [6.198, 4.14, 5.914], [6.244, 8.267, 5.996], [2.089, 12.444, 5.849], [2.076, 4.213, 5.92], [2.079, 8.353, 5.949], [2.067, 2.055, 7.377], [2.209, 10.466, 7.519], [2.13, 6.295, 7.547], [6.167, 2.105, 7.55], [6.354, 10.357, 7.585], [6.116, 6.147, 7.583], [-0.02, 5.885, 9.065], [0.041, 1.954, 9.02], [4.026, 2.079, 9.098], [0.19, 10.517, 9.178], [4.262, 10.448, 9.153], [4.061, 6.276, 9.356], [0.706, 3.88, 10.322], [3.357, 4.086, 10.434], [3.489, 8.526, 10.484], [4.311, 0.043, 10.564], [0.131, 0.076, 10.596], [0.69, 9.183, 11.172], [7.189, 6.795, 11.222], [2.285, 12.008, 12.444], [6.852, 11.204, 12.505], [7.729, 3.61, 12.506], [4.199, 2.824, 12.543], [1.496, 6.72, 12.568], [4.88, 7.848, 12.625], [2.62, 9.033, 12.953], [1.995, 4.234, 12.971], [5.654, 5.115, 13.086], [0.134, 0.86, 13.071], [4.778, 0.254, 13.074], [7.441, 8.698, 13.175], [0.61, 10.57, 13.974], [7.926, 5.775, 13.996], [6.14, 2.27, 14.02], [2.452, 1.611, 14.013], [5.208, 9.924, 14.054], [3.38, 6.38, 14.081], [1.246, 7.894, 14.83], [2.985, 11.443, 14.84], [2.143, 9.649, 14.85], [6.785, 12.066, 14.866], [0.233, 3.134, 14.851], [2.116, 3.401, 14.86], [4.013, 3.761, 14.866], [7.647, 7.569, 14.874], [7.672, 1.347, 14.882], [4.876, 11.719, 14.88], [4.922, 5.494, 14.904], [5.754, 7.292, 14.936], [8.198, 4.869, 15.798], [2.658, 0.71, 15.802], [8.187, 11.077, 15.819], [5.411, 2.763, 15.829], [5.419, 9.041, 15.841], [2.626, 6.908, 15.843], [3.512, 8.664, 15.858], [0.759, 0.366, 15.864], [4.553, 0.966, 15.87], [6.302, 4.51, 15.881], [1.785, 5.102, 15.869], [7.326, 9.291, 15.886], [5.084, 10.804, 16.706], [7.865, 6.639, 16.69], [2.318, 2.476, 16.685], [1.387, 10.148, 16.69], [4.156, 5.991, 16.728], [6.927, 1.845, 16.705], [5.545, 8.03, 17.634], [8.322, 3.874, 17.613], [2.777, 12.178, 17.613], [1.839, 7.397, 17.636], [4.606, 3.236, 17.634], [7.38, 11.547, 17.64], [3.402, 9.509, 18.488], [6.179, 5.354, 18.48], [0.638, 1.197, 18.473], [5.153, 0.585, 18.479], [7.918, 8.898, 18.483], [2.384, 4.741, 18.478], [4.287, 11.259, 18.515], [7.064, 7.105, 18.506], [1.529, 2.946, 18.496], [1.504, 9.165, 18.516], [4.28, 5.005, 18.522], [7.049, 0.849, 18.515], [7.584, 10.621, 19.447], [2.049, 6.473, 19.437], [4.823, 2.313, 19.433], [4.799, 8.532, 19.462], [7.575, 4.373, 19.445], [2.032, 0.217, 19.446], [3.944, 6.739, 19.476], [6.719, 2.579, 19.465], [1.171, 10.888, 19.472], [5.686, 10.281, 19.487], [0.153, 6.123, 19.476], [2.925, 1.964, 19.472], [7.255, 12.39, 20.325], [1.711, 8.241, 20.324], [4.499, 4.082, 20.312], [3.54, 11.758, 20.338], [6.314, 7.605, 20.338], [0.778, 3.443, 20.314], [7.69, 9.637, 21.269], [2.187, 5.473, 21.233], [4.948, 1.311, 21.236], [4.004, 9.009, 21.282], [6.779, 4.847, 21.262], [1.23, 0.671, 21.258]]}, "structure_relaxed_in_r2scan": {"lattice_angstrom": [[8.308, 0.0, 0.0], [0.0, 12.462, 0.0], [1.742, 3.541, 37.577]], "species": ["V", "V", "V", "V", "V", "V", "C", "C", "C", "C", "C", "C", "V", "V", "C", "C", "C", "C", "C", "V", "V", "V", "C", "V", "V", "V", "V", "V", "V", "V", "V", "V", "V", "V", "V", "V", "As", "As", "As", "As", "As", "As", "In", "In", "In", "In", "In", "In", "As", "As", "As", "As", "As", "As", "Ga", "Ga", "Ga", "Ga", "Ga", "Ga", "As", "As", "As", "As", "As", "As", "In", "In", "In", "In", "In", "In", "As", "As", "As", "As", "As", "As", "Ga", "Ga", "Ga", "Ga", "Ga", "Ga", "As", "As", "As", "As", "As", "As", "In", "In", "In", "In", "In", "In", "As", "As", "As", "As", "As", "As", "Ga", "Ga", "Ga", "Ga", "Ga", "Ga", "As", "As", "As", "As", "As", "As", "In", "In", "In", "In", "In", "In", "As", "As", "As", "As", "As", "As", "Ga", "Ga", "Ga", "Ga", "Ga", "Ga", "In", "As", "As", "As", "As", "As", "As", "V", "V", "V", "V", "V", "V", "V", "V", "V", "V", "V", "V", "V", "V", "C", "V", "V", "C", "V", "C", "C", "C", "C", "V", "C", "C", "C", "C", "C", "C", "V", "V", "V", "V", "V", "V", "V", "V", "V", "V", "V", "V", "V", "V", "V", "V", "V", "V", "V", "V", "V", "V", "V", "V", "C", "C", "C", "C", "C", "C", "C", "C", "C", "C", "C", "C", "V", "V", "V", "V", "V", "V", "V", "V", "V", "V", "V", "V", "V", "V", "V", "V", "V", "V"], "cartesian_positions_angstrom": [[2.803, 2.819, -15.502], [5.582, 11.106, -15.515], [8.308, 6.97, -15.471], [6.597, 3.407, -15.485], [1.072, 11.723, -15.494], [3.801, 7.561, -15.431], [1.944, 1.018, -15.482], [7.477, 11.359, -15.466], [4.692, 9.318, -15.45], [4.693, 3.059, -15.431], [7.436, 5.177, -15.441], [1.893, 7.2, -15.405], [7.156, 0.653, -14.576], [4.361, 4.787, -14.468], [8.011, 2.436, -14.531], [2.47, 10.73, -14.539], [5.274, 0.367, -14.514], [2.475, 4.542, -14.479], [8.01, 8.711, -14.485], [1.593, 8.948, -14.484], [0.579, 4.176, -14.553], [3.379, 12.475, -14.556], [5.191, 6.588, -14.457], [6.11, 8.322, -14.48], [7.633, 10.499, -13.653], [1.258, 1.548, -13.69], [4.897, 2.132, -13.655], [4.001, 9.818, -13.65], [6.709, 5.678, -13.632], [2.065, 6.299, -13.577], [7.168, 2.783, -12.735], [1.774, 11.279, -12.754], [7.9, 7.673, -12.739], [5.484, 11.881, -12.707], [4.233, 7.155, -12.785], [2.561, 3.555, -12.676], [8.009, 0.151, -12.271], [5.064, 4.175, -12.109], [0.29, 4.866, -12.2], [2.16, 8.565, -12.089], [3.218, 0.878, -12.17], [5.963, 9.312, -12.128], [6.347, 6.476, -10.504], [2.455, 5.774, -10.556], [6.042, 1.63, -10.436], [2.005, 10.711, -10.131], [2.035, 2.593, -10.11], [6.076, 11.047, -9.97], [0.192, 6.218, -8.885], [4.33, 6.236, -8.734], [8.217, 10.386, -8.586], [-0.127, 2.027, -8.724], [4.148, 2.027, -8.612], [4.033, 10.366, -8.51], [-0.017, 0.014, -7.26], [8.315, 4.168, -7.401], [8.321, 8.214, -7.357], [4.095, 12.459, -7.197], [4.256, 4.143, -7.308], [4.152, 8.247, -7.262], [6.209, 0.005, -5.897], [6.3, 4.165, -5.926], [6.254, 8.285, -5.938], [2.028, 12.471, -5.874], [2.107, 4.158, -5.983], [2.06, 8.291, -5.93], [6.231, 10.385, -4.323], [6.231, 2.077, -4.323], [6.231, 6.231, -4.323], [2.077, 10.385, -4.323], [2.077, 2.077, -4.323], [2.077, 6.231, -4.323], [0.0, 10.385, -2.726], [8.308, 2.077, -2.726], [8.308, 6.231, -2.726], [4.154, 10.385, -2.726], [4.154, 2.077, -2.726], [4.154, 6.231, -2.726], [0.0, 0.0, -1.363], [8.308, 4.154, -1.363], [8.308, 8.308, -1.363], [4.154, 12.462, -1.363], [4.154, 4.154, -1.363], [4.154, 8.308, -1.363], [6.231, 0.0, 0.0], [6.231, 4.154, 0.0], [6.231, 8.308, 0.0], [2.077, 12.462, 0.0], [2.077, 4.154, 0.0], [2.077, 8.308, 0.0], [6.231, 10.385, 1.597], [6.231, 2.077, 1.597], [6.231, 6.231, 1.597], [2.077, 10.385, 1.597], [2.077, 2.077, 1.597], [2.077, 6.231, 1.597], [0.0, 10.385, 3.195], [8.308, 2.077, 3.195], [8.308, 6.231, 3.195], [4.154, 10.385, 3.195], [4.154, 2.077, 3.195], [4.154, 6.231, 3.195], [0.0, 0.0, 4.557], [8.308, 4.154, 4.557], [8.308, 8.308, 4.557], [4.154, 12.462, 4.557], [4.154, 4.154, 4.557], [4.154, 8.308, 4.557], [6.241, -0.021, 5.969], [6.196, 4.146, 5.912], [6.242, 8.265, 5.99], [2.089, 12.438, 5.852], [2.073, 4.205, 5.918], [2.076, 8.362, 5.939], [2.089, 2.045, 7.388], [2.197, 10.461, 7.539], [2.069, 6.297, 7.537], [6.156, 2.103, 7.542], [6.353, 10.348, 7.599], [6.082, 6.148, 7.599], [-0.061, 5.896, 9.08], [0.038, 2.013, 8.991], [4.043, 2.08, 9.118], [0.182, 10.53, 9.207], [4.258, 10.439, 9.166], [4.008, 6.29, 9.315], [0.738, 3.905, 10.342], [3.348, 4.104, 10.456], [3.43, 8.511, 10.497], [4.332, 0.032, 10.588], [0.141, 0.146, 10.564], [0.678, 9.237, 11.255], [7.286, 6.876, 11.272], [2.33, 12.017, 12.453], [6.838, 11.283, 12.506], [7.762, 3.615, 12.504], [4.221, 2.836, 12.546], [1.561, 6.648, 12.556], [4.929, 7.815, 12.592], [2.645, 8.964, 12.982], [2.068, 4.212, 13.012], [5.692, 5.14, 13.067], [0.205, 0.842, 13.085], [4.812, 0.319, 13.106], [7.353, 8.809, 13.235], [0.604, 10.622, 13.986], [7.954, 5.81, 13.983], [6.155, 2.278, 14.038], [2.499, 1.599, 14.007], [5.206, 9.897, 14.011], [3.428, 6.37, 14.067], [1.243, 7.878, 14.83], [2.997, 11.428, 14.828], [2.117, 9.648, 14.832], [6.78, 12.077, 14.891], [0.238, 3.138, 14.835], [2.12, 3.374, 14.872], [4.013, 3.752, 14.895], [7.639, 7.581, 14.846], [7.68, 1.35, 14.863], [4.88, 11.708, 14.853], [4.947, 5.471, 14.885], [5.75, 7.285, 14.932], [8.218, 4.876, 15.774], [2.677, 0.7, 15.795], [8.208, 11.072, 15.811], [5.444, 2.753, 15.829], [5.416, 9.039, 15.824], [2.66, 6.898, 15.819], [3.503, 8.668, 15.828], [0.77, 0.364, 15.832], [4.568, 0.961, 15.874], [6.318, 4.51, 15.866], [1.8, 5.105, 15.858], [7.322, 9.286, 15.888], [5.066, 10.794, 16.691], [7.856, 6.648, 16.68], [2.31, 2.459, 16.687], [1.416, 10.144, 16.696], [4.194, 5.985, 16.716], [6.978, 1.844, 16.708], [5.521, 8.017, 17.616], [8.308, 3.86, 17.592], [2.752, 12.158, 17.6], [1.852, 7.4, 17.606], [4.623, 3.235, 17.612], [7.387, 11.551, 17.611], [3.399, 9.491, 18.487], [6.181, 5.34, 18.471], [0.639, 1.181, 18.478], [5.146, 0.584, 18.46], [7.906, 8.904, 18.458], [2.377, 4.747, 18.452], [4.27, 11.252, 18.506], [7.05, 7.1, 18.495], [1.517, 2.942, 18.491], [1.492, 9.156, 18.513], [4.273, 4.997, 18.513], [7.041, 0.84, 18.518], [7.594, 10.627, 19.434], [2.063, 6.48, 19.416], [4.838, 2.311, 19.423], [4.817, 8.528, 19.454], [7.596, 4.372, 19.43], [2.05, 0.213, 19.441], [3.958, 6.727, 19.477], [6.732, 2.57, 19.478], [1.18, 10.877, 19.492], [5.687, 10.289, 19.471], [0.157, 6.136, 19.46], [2.933, 1.969, 19.452], [7.25, 12.385, 20.342], [1.7, 8.235, 20.334], [4.494, 4.074, 20.316], [3.563, 11.76, 20.35], [6.342, 7.614, 20.347], [0.811, 3.456, 20.317], [7.65, 9.639, 21.252], [2.158, 5.479, 21.208], [4.913, 1.304, 21.226], [4.015, 8.999, 21.259], [6.796, 4.838, 21.236], [1.247, 0.663, 21.25]]}}], "notes_on_the_results": {"notes": ["in cells 1 and 2 the two interfaces together are rich in the semiconductor's anions, as the search could choose among a face's endings and add atoms; a real contact with fewer to draw on could have another barrier", "at electron barriers under 0.17 eV the Fermi level is inside r²SCAN's own conduction band, whose electrons may hold the barrier up", "the search could add or remove atoms at the chemical potentials given, as if from a reservoir, and the interface energy includes what that gained; had the two crystals been their only source, with pure elements left over or the alloy's proportions shifted, the same cells would give 1.85 J/m², or less if those elements reacted in turn", "along (001) this ordered alloy is a stack of pure planes, and the search tried only three of each face's four endings, so which parent compound's layer meets the contact, and a surplus of up to a plane, may come from that limit or from only a slight preference", "the calculated gap is 0.2 to 0.4 eV narrower than the measured one"]}, "run_times": ["structure search with the learned potential PET-MAD, 3 runs (223 to 266 atoms): 1,356 to 1,550 s each on 16 vCPUs (AMD EPYC).", "r²SCAN relaxation in our DFT code, 2 runs (223 to 266 atoms): 337 to 623 s each on 60 vCPUs (AMD EPYC, Intel Xeon).", "r²SCAN single point in our DFT code (266 atoms): 710 s on 60 vCPUs (AMD EPYC).", "r²SCAN single point in our DFT code (223 atoms): 149 s on 60 vCPUs (AMD EPYC)."]}